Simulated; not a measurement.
{"reaction": "[Mg(C₅H₇O₂)(H₂O)₄]⁺ ⇌ [Mg(C₅H₇O₂)(OH)(H₂O)₃] + H⁺", "what": "Loss of a proton from Mg(II) with 1 × acetylacetonate, at a net charge of +1", "ligand": {"name": "acetylacetonate", "as_a_neutral_molecule": "C₅H₈O₂", "SMILES_without_its_movable_protons,_and_with_its_donors_numbered": "CC(=[O:1])[CH-:3]C(C)=[O:2]"}, "about": "An equilibrium in water at 25 °C and infinite dilution, of the sort that decides what wet etches, cleans and polishes dissolve and keep in solution. A complex here has one central atom, and is given in its lowest form found, with whatever number of bound waters that has. Ions and ligands are crossed to fill series, so many of these species would really precipitate, polymerise or react further, or form too slowly to be seen, and none of that is considered.", "series": ["Loss of a proton from M(II) with 1 × acetylacetonate, at a net charge of +1", "Loss of a proton from Mg(II) with 1 × L, at a net charge of +1", "Loss of a proton from Mg(II) with n × acetylacetonate, at a net charge of +2 − n", "Loss of a proton from Mg(II) with 1 × acetylacetonate, at a net charge of q"], "method": {"solvent": "There are two models of the water, both inside a continuum. The fuller one gives each solute 12 explicit outer waters, beyond any that are bound to its centre. The other has no outer waters. The continuum has no hydrogen bonds, and hydrates small or highly charged ions too weakly, so without outer waters a reaction that neutralises charge is often too favourable by many powers of ten.", "structures": "The learned potential OrbMol-v2, with a cheap continuum and corrections from DFT, searched the number of bound waters, the donors, the protons' places, the shape and the conformation. The lowest forms were then relaxed in B3LYP-D4 by PySCF, in C-PCM water with SMD's radii, with def2-SVP on H to F, def2-TZVP on heavier atoms (less the main groups' f functions), and diffuse functions on N, chalcogens and halogens. They were ranked by their free energy in ωB97M-V, the main method, less 8 kJ/mol for each bound water, which is our estimate of its gain from outer waters. The lowest was given outer waters, as were any close second and any likely form with one or two more bound waters, which may last only among outer ones. The lowest of those was then taken, by that method and the potential's vibrations, or by DFT's own where those were in doubt. It's used in every method. The model with no outer waters uses the form from which that cluster was begun, which needn't be its own lowest. Except under its clusters, a species is described below as it is with no outer waters.", "outer_waters": "The learned potential searched about 250 arrangements of the outer waters on that form, and B3LYP-D4 relaxed the whole of the likeliest cluster in which the solute keeps its protons and ligands. Its vibrations are from one-sided differences of DFT's forces, less the potential's estimate of their anharmonic error. A solute X has the chemical potential of X(H₂O)₁₂, less that of (H₂O)₁₂ at a twelfth of the liquid's concentration. One minimum so stands for the liquid's many arrangements. Bound waters may come off as it relaxes, which leaves more than 12 outer ones, and those further ones are subtracted at water's own chemical potential. The solute's conformation isn't searched again among the waters, so it may keep an inner hydrogen bond that they would really open. A free ligand, or an ion with only water's ligands, usually has the mean of two or three independent searches. Any CCSD(T) value with outer waters is ωB97M-V's, plus what CCSD(T) changes in the reaction without them, in which each proton is for this counted as H₃O⁺ less H₂O. There is none if a species has another form among the waters.", "free_energies": "All methods share the terms for nuclear motion: a rigid rotor with B3LYP-D4's unscaled harmonic vibrations, from differences of its forces, with Grimme's free-rotor entropy for modes under about 100 cm⁻¹. Small imaginary wavenumbers, which waters' nearly free turns often give, count as real. The terms include the spin's multiplicity and the symmetry number, which for a complex and its clusters is that of its donors on the nearest ideal polyhedron, halved if it's chiral and its ligand isn't. A linear complex has the whole molecule's, if that is larger. Other forms, conformers and orbital degeneracy aren't counted. Solutes are at 1 mol/L, and water is the pure liquid.", "energies": "Final energies are single points by PySCF, in the def2-TZVPD basis with density fitting, in SMD's continuum of water at 25 °C, with SMD18's radii for Br and I and at least 2 Å for each metal. Elements past Kr have def2's scalar-relativistic core potentials, and there is no other relativity, no spin–orbit coupling and no counterpoise correction. The second continuum is C-PCM, with 1.2 times the van der Waals radii (1.32 Å for H, and at least 2.4 Å for metals) and no surface tensions. The values in a vacuum are on the same structures. There most ions with two or more negative charges don't bind their last electrons, which only the basis holds in.", "water": "With outer waters, a water molecule's chemical potential is the step from (H₂O)₁₂ to (H₂O)₁₃, by the means of about 16 searches of each. Without them, it's that of one molecule in the continuum, at 55.34 mol/L.", "protons": "With outer waters, the proton's chemical potential is calculated, as the step from (H₂O)₁₂ to H⁺(H₂O)₁₂. Without them it isn't calculated: its hydration free energy is −1112.5 kJ/mol, which Tissandier and colleagues derived from measurements (as given by Kelly, Cramer and Truhlar, J. Phys. Chem. B 111, 408).", "properties": "Charges, spins and Wiberg's bond orders are of ωB97M-V's orbitals in SMD, in intrinsic atomic orbitals that are built on the free atoms' Hartree–Fock orbitals. The frontier levels are that calculation's too, where the lowest empty one is often a diffuse state, and the dipole is about the centre of mass.", "tests": "Of 464 species that were searched again with twice the starts, 13 came out over 14 kJ/mol lower with outer waters, which is 2.5 powers of ten in a constant, and 13 as much higher. The largest fall was 25 kJ/mol. Of 925 searches of outer waters on ions that had several, 1 ended over 25 kJ/mol above their middle one, or the lower of two. Such a stray is left out, but wouldn't be noticed in a complex with a ligand, which nearly always has only one. In 189 reactions with no outer waters, ωB97M-V/def2-QZVPPD was 2.9 kJ/mol from the main method on average (4.2% of their free energies' mean size). In 189 reactions with no outer waters, ωB97M-V by Psi4 was 0.9 kJ/mol from the main method on average (1.3% of their free energies' mean size).", "runs": "The runs below include those on rival forms, whose warnings needn't apply to the forms that are used."}, "results": [{"model": "with 12 outer waters", "equation": "[Mg(C₅H₇O₂)(H₂O)₄]⁺ ⇌ [Mg(C₅H₇O₂)(OH)(H₂O)₃] + H⁺", "known_error": "Against 183 pKa values of complexes and oxoacids that were measured, or follow from measured constants, ωB97M-V's values with 12 outer waters were 1.6 powers of ten off on average (26% of their mean size), with a mean error of −0.3. The other methods' average misses were: PBE0-D3(BJ) 2.2, r²SCAN-D4 2.6, CCSD(T) 2.1 (on 81). Between like-charged cases that differ only in the ion or the ligand, the 1548 changes were off by 55% of their measured mean size, and 90% of the 1221 of a power of ten or more had the right sign. Within one oxidation state, the 563 changes were off by 80% of their measured mean size, and 85% of the 362 of a power of ten or more had the right sign. The check of ωB97M-V, whose marks were 2 powers of ten, 50% and 85%, was missed. For the 50 with this case's charges, the mean error was −0.1, with a standard deviation of 2.5. For the 5 with this ion, the mean error was −1.9, with a standard deviation of 2.0. Too few have this ligand to give an error for those.", "scatter": "Independent searches of one solute's outer waters scatter by about 6 kJ/mol, which here is a standard deviation of about 1.4 in the value.", "pKa": {"ωB97M-V": 9.8, "PBE0-D3(BJ)": 8.2, "r²SCAN-D4": 7.6}, "agreement": "The 3 methods agree in sign, and span 2.2, or 22% of ωB97M-V's value. They share the structures and the model of the water, whose errors aren't in that spread."}, {"model": "with no outer waters", "equation": "[Mg(C₅H₇O₂)(H₂O)₄]⁺ ⇌ [Mg(C₅H₇O₂)(OH)(H₂O)₃] + H⁺", "known_error": "Against 184 pKa values of complexes and oxoacids that were measured, or follow from measured constants, ωB97M-V's values with no outer waters were 3.7 powers of ten off on average (61% of their mean size), with a mean error of −1.6. The other methods' average misses were: PBE0-D3(BJ) 3.7, r²SCAN-D4 3.6, LC-ωPBE-D3(BJ) 3.8, CCSD(T) 4.3 (on 98). Between like-charged cases that differ only in the ion or the ligand, the 1583 changes were off by 91% of their measured mean size, and 87% of the 1256 of a power of ten or more had the right sign. Within one oxidation state, the 564 changes were off by 118% of their measured mean size, and 85% of the 363 of a power of ten or more had the right sign. The check of ωB97M-V, whose marks were 2 powers of ten, 50% and 85%, was missed. For the 50 with this case's charges, the mean error was −2.6, with a standard deviation of 3.1. For the 5 with this ion, the mean error was −0.4, with a standard deviation of 2.3. Too few have this ligand to give an error for those.", "pKa": {"ωB97M-V": 12.4, "PBE0-D3(BJ)": 15.5, "r²SCAN-D4": 14.1, "LC-ωPBE-D3(BJ)": 15.4}, "agreement": "The 4 methods agree in sign, and span 3.1, or 25% of ωB97M-V's value. They share the structures and the model of the water, whose errors aren't in that spread.", "in_another_continuum": {"ωB97M-V in C-PCM": 13.6}}], "free_energy's_parts_kJ_per_mol": {"ωB97M-V energy in a vacuum": 1110.4, "ωB97M-V SMD solvation": 127.2, "the protons' cited hydration": -1112.5, "B3LYP-D4 nuclear motion, with spin and symmetry": -54.2, "total with no outer waters": 70.9, "ωB97M-V change to the model with outer waters": -14.9, "total with 12 outer waters": 56.0}, "species": [{"species": "[Mg(C₅H₇O₂)(H₂O)₄]⁺", "spin": "singlet", "coordination_number": 6, "shape": "octahedral", "opposite_each_other": ["H₂O and H₂O", "H₂O and carbonyl O of C₅H₇O₂", "H₂O and carbonyl O of C₅H₇O₂"], "bonds_to_the_centre": [{"donor": "carbonyl O of C₅H₇O₂", "B3LYP-D4_lengths_Å": [2.014, 2.02], "ωB97M-V_bond_orders": [0.11, 0.11]}, {"donor": "H₂O", "B3LYP-D4_lengths_Å": [2.093, 2.104, 2.119, 2.122], "ωB97M-V_bond_orders": [0.09, 0.09, 0.09, 0.09]}], "ωB97M-V_charges_e": {"Mg": 1.65, "C₅H₇O₂": -0.85, "H₂O, on average": 0.05}, "most_positive_proton": {"on": "O", "ωB97M-V_charge_e": 0.434, "B3LYP-D4_bond_length_Å": 0.97}, "ωB97M-V_levels_eV": {"highest filled": -8.673, "lowest empty": 0.49}, "ωB97M-V_dipole_D": 7.83, "ωB97M-V_SMD_solvation_energy_kJ_per_mol": -277.5, "B3LYP-D4_zero_point_energy_kJ_per_mol": 546.9, "symmetry_number": 2, "searched": {"relaxations by the learned potential": 660, "constitutions ranked by DFT": 48, "forms that DFT began to relax": 11}, "other_forms": [{"form": "[Mg(C₅H₇O₂)(H₂O)₃]⁺", "spin": "singlet", "shape": "trigonal bipyramidal", "donors": {"carbonyl O of C₅H₇O₂": 2, "H₂O": 3}, "free_energy_above_it_with_no_outer_waters_kJ_per_mol": {"ωB97M-V": 11.7, "PBE0-D3(BJ)": 9.0, "r²SCAN-D4": 13.4, "LC-ωPBE-D3(BJ)": 8.5}}], "B3LYP-D4_harmonic_wavenumbers_cm⁻¹": "36 52 66 80 83 89 100 101 111 132 135 141 146 153 167 170 195 228 230 240 251 274 300 309 320 371 381 386 416 445 473 500 504 507 568 578 670 676 803 952 953 1024 1025 1036 1036 1216 1286 1354 1358 1392 1423 1424 1432 1454 1548 1575 1579 1581 1581 1608 3031 3031 3105 3105 3151 3152 3213 3763 3764 3767 3768 3836 3837 3842 3842", "B3LYP-D4_atoms_Å": "Mg 0.000 0.000 0.000; C 1.073 -3.705 1.983; C 0.604 -2.280 1.821; O 0.572 -1.826 0.627; C 0.237 -1.544 2.966; C -0.219 -0.208 2.968; C -0.570 0.446 4.282; O -0.361 0.508 1.921; H 1.081 -4.032 3.031; H 0.416 -4.370 1.398; H 2.087 -3.803 1.563; H 0.312 -2.047 3.930; H -1.620 0.783 4.250; H 0.052 1.346 4.416; H -0.430 -0.224 5.140; O 0.344 -0.428 -2.031; O 2.009 0.681 0.032; O -0.636 1.905 -0.589; O -1.973 -0.691 -0.348; H -0.330 2.283 -1.428; H 2.176 1.632 0.122; H -2.689 -0.037 -0.368; H -0.223 -1.081 -2.470; H -2.294 -1.404 0.227; H 2.600 0.255 0.674; H 1.249 -0.631 -2.317; H -0.622 2.635 0.051", "its_clusters_with_outer_waters": [{"hydrogen_bonds_given_to_the_outer_waters": 8, "hydrogen_bonds_taken_from_them": 5, "ωB97M-V_charge_on_them_e": 0.25, "B3LYP-D4_bonds_to_the_centre_Å": {"carbonyl O of C₅H₇O₂": [2.051, 2.063], "H₂O": [2.072, 2.11, 2.111, 2.135]}, "ωB97M-V_chemical_potential_less_that_with_no_outer_waters_kJ_per_mol": -14.0}], "the_first_cluster's_B3LYP-D4_atoms_Å": "Mg 0.000 0.000 0.000; C 0.301 -3.604 2.467; C 0.101 -2.148 2.139; O 0.096 -1.841 0.899; C -0.072 -1.219 3.185; C -0.296 0.161 3.022; C -0.471 1.028 4.241; O -0.359 0.751 1.888; H 0.313 -3.798 3.547; H -0.506 -4.194 2.001; H 1.249 -3.948 2.022; H -0.046 -1.604 4.204; H -1.412 1.596 4.156; H 0.348 1.766 4.276; H -0.474 0.450 5.173; O 0.415 -0.765 -1.923; O 2.098 0.175 0.354; O 0.065 1.956 -0.792; O -2.024 -0.268 -0.350; H -0.529 2.192 -1.548; H 2.499 0.739 -0.343; H -2.643 0.422 -0.693; H -0.167 -0.503 -2.678; H -2.340 -1.137 -0.686; H 2.535 -0.704 0.239; H 1.337 -0.709 -2.264; H -0.026 2.663 -0.114; O 2.736 1.992 -1.724; H 1.791 2.150 -1.509; H 3.253 2.619 -1.160; O 3.047 -0.535 -2.716; H 3.096 0.418 -2.464; H 3.296 -0.589 -3.650; O 3.214 -2.200 -0.473; H 3.250 -1.762 -1.351; H 2.457 -2.805 -0.534; O 4.131 3.539 0.060; H 3.940 4.489 0.034; H 3.635 3.198 0.848; O 0.055 3.349 1.572; H -0.555 3.981 1.980; H -0.249 2.441 1.846; O -1.205 -0.039 -3.999; H -2.024 -0.606 -3.964; H -0.829 -0.160 -4.883; O -2.683 -2.751 -1.357; H -1.773 -3.149 -1.330; H -3.263 -3.363 -0.881; O -3.365 -1.622 -3.754; H -3.188 -2.075 -2.893; H -4.183 -1.121 -3.613; O -0.050 -3.469 -1.240; H 0.189 -2.696 -1.790; H 0.038 -3.067 -0.339; O -3.629 1.746 -1.253; H -4.414 1.467 -1.749; H -3.002 2.090 -1.932; O -1.564 2.399 -2.913; H -1.455 3.141 -3.527; H -1.435 1.568 -3.440; O 2.665 2.402 2.088; H 2.493 1.540 1.657; H 1.806 2.869 2.019"}, {"species": "[Mg(C₅H₇O₂)(OH)(H₂O)₃]", "spin": "singlet", "coordination_number": 6, "shape": "octahedral", "opposite_each_other": ["H₂O and H₂O", "H₂O and carbonyl O of C₅H₇O₂", "OH and carbonyl O of C₅H₇O₂"], "bonds_to_the_centre": [{"donor": "carbonyl O of C₅H₇O₂", "B3LYP-D4_lengths_Å": [2.046, 2.049], "ωB97M-V_bond_orders": [0.1, 0.11]}, {"donor": "OH", "B3LYP-D4_lengths_Å": [1.972], "ωB97M-V_bond_orders": [0.14]}, {"donor": "H₂O", "B3LYP-D4_lengths_Å": [2.152, 2.169, 2.171], "ωB97M-V_bond_orders": [0.08, 0.08, 0.08]}], "ωB97M-V_charges_e": {"Mg": 1.64, "C₅H₇O₂": -0.86, "H₂O, on average": 0.04, "OH": -0.9}, "most_positive_proton": {"on": "O", "ωB97M-V_charge_e": 0.427, "B3LYP-D4_bond_length_Å": 0.97}, "ωB97M-V_levels_eV": {"highest filled": -8.549, "lowest empty": 0.608}, "ωB97M-V_dipole_D": 8.58, "ωB97M-V_SMD_solvation_energy_kJ_per_mol": -150.4, "B3LYP-D4_zero_point_energy_kJ_per_mol": 512.2, "symmetry_number": 1, "searched": {"relaxations by the learned potential": 220, "constitutions ranked by DFT": 20, "forms that DFT began to relax": 9}, "other_forms": [{"form": "[Mg(C₅H₇O₂)(OH)(H₂O)₂]", "spin": "singlet", "shape": "trigonal bipyramidal", "donors": {"carbonyl O of C₅H₇O₂": 2, "H₂O": 2, "OH": 1}, "free_energy_above_it_with_no_outer_waters_kJ_per_mol": {"ωB97M-V": 1.7, "PBE0-D3(BJ)": -1.6, "r²SCAN-D4": 3.4, "LC-ωPBE-D3(BJ)": -1.5}}, {"form": "[Mg(C₅H₇O₂)(OH)(H₂O)]", "spin": "singlet", "shape": "tetrahedral", "donors": {"carbonyl O of C₅H₇O₂": 2, "OH": 1, "H₂O": 1}, "free_energy_above_it_with_no_outer_waters_kJ_per_mol": {"ωB97M-V": 14.5, "PBE0-D3(BJ)": 7.4, "r²SCAN-D4": 18.8, "LC-ωPBE-D3(BJ)": 6.9}}], "B3LYP-D4_harmonic_wavenumbers_cm⁻¹": "30 54 81 83 96 98 99 106 113 122 136 150 154 158 165 175 206 207 218 238 263 282 298 310 337 346 411 416 439 443 451 466 509 561 577 666 675 798 950 953 1023 1024 1035 1035 1216 1284 1354 1358 1396 1424 1424 1432 1458 1548 1573 1573 1573 1612 3030 3030 3104 3104 3149 3150 3210 3764 3764 3767 3841 3841 3841 3842", "B3LYP-D4_atoms_Å": "Mg 0.000 0.000 0.000; C -1.906 -3.436 1.931; C -1.622 -2.394 0.875; O -0.711 -1.545 1.143; C -2.366 -2.417 -0.325; C -2.212 -1.511 -1.395; C -3.088 -1.663 -2.615; O -1.372 -0.551 -1.415; H -2.706 -4.129 1.640; H -2.184 -2.934 2.872; H -0.985 -4.009 2.131; H -3.120 -3.196 -0.433; H -2.452 -1.812 -3.503; H -3.652 -0.730 -2.776; H -3.792 -2.501 -2.530; O -1.543 1.308 0.788; O 0.577 1.520 -1.410; O 1.374 0.691 1.234; O 1.377 -1.365 -0.973; H -2.290 1.495 0.199; H -1.270 2.171 1.136; H 1.032 2.291 -1.037; H -0.109 1.884 -1.991; H 1.484 0.221 2.071; H 1.148 -1.635 -1.876; H 2.305 -1.087 -1.018", "its_clusters_with_outer_waters": [{"hydrogen_bonds_given_to_the_outer_waters": 6, "hydrogen_bonds_taken_from_them": 5, "ωB97M-V_charge_on_them_e": -0.13, "B3LYP-D4_bonds_to_the_centre_Å": {"carbonyl O of C₅H₇O₂": [2.064, 2.081], "OH": [2.026], "H₂O": [2.113, 2.131, 2.135]}, "ωB97M-V_chemical_potential_less_that_with_no_outer_waters_kJ_per_mol": -36.0}], "the_first_cluster's_B3LYP-D4_atoms_Å": "Mg 0.000 0.000 0.000; C -1.800 -3.022 2.624; C -1.497 -2.271 1.353; O -0.498 -1.477 1.378; C -2.305 -2.484 0.216; C -2.076 -1.931 -1.059; C -2.958 -2.340 -2.210; O -1.137 -1.103 -1.323; H -2.679 -3.673 2.530; H -1.963 -2.302 3.442; H -0.925 -3.632 2.901; H -3.137 -3.180 0.316; H -2.352 -2.878 -2.957; H -3.354 -1.439 -2.705; H -3.789 -2.983 -1.895; O -1.779 1.019 0.595; O 0.313 1.431 -1.524; O 1.168 1.000 1.320; O 1.640 -1.206 -0.628; H -2.300 1.461 -0.125; H -1.550 1.721 1.240; H 0.688 2.334 -1.331; H -0.393 1.562 -2.195; H 1.425 0.414 2.050; H 1.428 -1.780 -1.380; H 2.510 -0.788 -0.851; O -2.460 4.849 -1.008; H -3.186 5.360 -0.621; H -1.723 4.913 -0.352; O -0.320 4.912 0.712; H -0.360 4.179 1.387; H -0.120 5.723 1.203; O -0.428 2.760 2.277; H 0.276 2.072 1.968; H -0.420 2.762 3.245; O -3.161 2.208 -1.415; H -2.932 3.160 -1.287; H -2.673 1.938 -2.220; O -0.381 -3.354 -5.160; H -0.305 -2.495 -4.678; H 0.073 -3.994 -4.592; O 1.506 3.779 -1.034; H 0.933 4.257 -0.392; H 2.213 3.350 -0.495; O 1.273 -1.212 3.410; H 1.992 -1.834 3.229; H 0.598 -1.395 2.707; O 3.949 0.098 -1.250; H 4.786 -0.312 -0.985; H 3.820 0.881 -0.649; O 3.229 2.147 0.348; H 2.423 1.677 0.799; H 3.807 2.450 1.064; O 2.145 0.527 -3.423; H 1.545 0.908 -2.742; H 2.917 0.251 -2.894; O -1.555 1.482 -3.608; H -1.150 0.627 -3.894; H -1.366 2.119 -4.314; O -0.241 -0.930 -3.867; H -0.552 -1.043 -2.930; H 0.675 -0.584 -3.788"}], "run_times": ["a search by a learned potential (OrbMol-v2, with a cheap continuum), with single points by B3LYP-D4 in C-PCM water in PySCF (30 atoms): 366 s on 16 vCPUs (AMD EPYC).", "relaxation of the likeliest forms by B3LYP-D4 in C-PCM water, in PySCF, 3 runs (27 to 30 atoms): 387 to 1,009 s each on 8 vCPUs (AMD EPYC).", "a search by a learned potential (OrbMol-v2, with a cheap continuum), with single points and forces by B3LYP-D4 in C-PCM water in PySCF, 3 runs (29 to 30 atoms): 376 to 530 s each on 16 vCPUs (AMD EPYC).", "a search by a learned potential (OrbMol-v2, with a cheap continuum), with single points by B3LYP-D4 in C-PCM water in PySCF (3 atoms): 18 s on 8 vCPUs (AMD EPYC).", "relaxation of the likeliest forms by B3LYP-D4 in C-PCM water, in PySCF (3 atoms): 17 s on 4 vCPUs (AMD EPYC).", "vibrations by B3LYP-D4 in C-PCM water, in PySCF (3 atoms): 5 s on 4 vCPUs (AMD EPYC).", "def2-TZVPD single points in PySCF, in four functionals in SMD water, and in ωB97M-V also in C-PCM and a vacuum, 8 runs (3 to 27 atoms): 11 to 1,235 s each on 4 vCPUs (AMD EPYC).", "def2-TZVPD single points in PySCF, in four functionals in SMD water, and in ωB97M-V also in C-PCM and a vacuum, 3 runs (29 to 30 atoms): 709 to 822 s each on 8 vCPUs (AMD EPYC).", "vibrations by B3LYP-D4 in C-PCM water, in PySCF, 5 runs (20 to 27 atoms): 312 to 638 s each on 16 vCPUs (AMD EPYC, Intel Xeon).", "a search of outer waters by a learned potential (OrbMol-v2, with a cheap continuum), 2 runs (62 to 63 atoms): 1,280 to 1,824 s each on 32 vCPUs (AMD EPYC).", "relaxation with outer waters by B3LYP-D4 in C-PCM water, in PySCF, 2 runs (62 to 63 atoms): 891 to 1,225 s each on 16 vCPUs (AMD EPYC).", "vibrations with outer waters by B3LYP-D4 in C-PCM water, in PySCF, 6 runs (62 to 63 atoms): 1,805 to 2,991 s each on 32 vCPUs (AMD EPYC, Intel Xeon).", "def2-TZVPD single points in PySCF, in three functionals in SMD water, 2 runs (62 to 63 atoms): 1,059 to 1,168 s each on 32 vCPUs (AMD EPYC)."]}